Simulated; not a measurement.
{"material": "amorphous Al₉₃Hf₇ oxide", "nominal_atomic_percent": {"Al": 36.69, "Hf": 2.76, "O": 60.55}, "how_its_cells_were_made": "The learned potential PET-MAD-S 1.6 cooled 6 melts of about 99 atoms (starting temperature 3100 to 3500 K) at 68 to 76 K/ps, with its pressure corrected to DFT's, to 45% of their starting temperature, and then to 300 K in a few ps. VASP, in r²SCAN+rVV10 without spin, then relaxed each glass's atoms and volume at 0 K. Springs kept the hot anions from pairing. So fast a quench leaves more disorder than a real glass has, and the composition may really crystallise or unmix.", "cell": "Number 2 of 6. One cell's values scatter about the glass's.", "atoms_in_the_cell": {"Al": 36, "Hf": 3, "O": 60}, "structure": {"method": "A learned potential's quench, last relaxed in r²SCAN+rVV10 by our DFT code.", "cubic_cell_side_angstrom": 10.232, "positions_angstrom": {"Al": [[6.79, 4.17, 2.07], [6.58, 4.14, 9.51], [1.7, 5.1, 5.82], [7.22, 5.01, 6.09], [3.67, 10.12, 6.36], [1.01, 0.73, 5.41], [9.56, 3.41, 0.35], [0.2, 0.79, 2.82], [6.76, 10.02, 5.99], [6.5, 2.24, 4.63], [6.65, 9.76, 10.21], [7.5, 7.11, 0.98], [1.13, 8.31, 5.06], [8.55, 5.89, 8.58], [3.86, 4.28, 0.51], [3.55, 2.44, 5.95], [4.76, 1.68, 8.89], [5.82, 9.76, 2.9], [4.09, 4.15, 3.63], [7.84, 1.37, 1.74], [4.03, 8.99, 9.03], [1.45, 3.66, 2.83], [2.86, 7.43, 1.14], [1.29, 10.21, 8.1], [3.38, 4.89, 8.01], [9.44, 3.24, 5.1], [9.07, 8.89, 7.26], [0.1, 8.09, 1.53], [9.97, 0.55, 10.19], [0.27, 2.79, 7.53], [3.56, 8.37, 3.68], [9.55, 6.09, 4.13], [1.04, 5.37, 0.04], [5.36, 6.56, 9.68], [6.46, 6.52, 3.64], [8.44, 8.92, 3.74]], "Hf": [[7.87, 1.56, 8.01], [2.76, 0.73, 1.06], [4.48, 7.23, 6.3]], "O": [[8.69, 0.18, 2.87], [6.3, 2.5, 8.87], [7.87, 3.64, 0.57], [1.22, 7.0, 0.6], [9.81, 5.02, 9.42], [4.68, 7.51, 8.38], [0.54, 9.32, 6.45], [7.11, 6.0, 9.75], [2.82, 3.72, 6.87], [1.29, 1.44, 7.09], [2.43, 4.29, 4.38], [6.32, 0.39, 1.49], [4.76, 2.88, 4.72], [2.36, 7.56, 2.79], [4.9, 7.33, 4.23], [7.67, 3.61, 5.12], [2.91, 8.52, 5.33], [9.93, 9.77, 8.69], [9.64, 7.64, 3.18], [8.08, 0.61, 10.11], [2.47, 4.69, 9.52], [6.29, 0.41, 4.31], [7.88, 6.19, 4.84], [1.76, 1.8, 2.4], [6.91, 8.27, 3.01], [0.6, 9.8, 1.39], [7.55, 9.82, 7.69], [1.55, 0.83, 9.72], [3.19, 8.96, 0.32], [5.19, 9.2, 6.31], [5.22, 0.01, 9.26], [2.82, 6.16, 6.86], [4.08, 9.73, 2.73], [7.09, 2.58, 2.87], [5.57, 4.09, 0.81], [9.16, 2.11, 6.6], [4.07, 6.28, 0.67], [7.49, 5.87, 2.21], [0.66, 4.19, 1.29], [9.72, 2.4, 9.08], [6.14, 8.09, 0.31], [0.28, 4.16, 6.4], [0.83, 9.75, 4.05], [5.63, 5.7, 6.23], [5.61, 4.94, 3.36], [8.9, 7.21, 7.61], [4.92, 4.89, 8.85], [3.17, 4.02, 2.12], [3.79, 2.19, 0.06], [4.18, 1.44, 7.27], [6.7, 1.54, 6.35], [2.82, 0.96, 5.22], [8.89, 7.98, 0.59], [2.86, 9.45, 7.82], [0.13, 1.91, 4.35], [0.74, 6.57, 5.17], [10.05, 4.42, 3.77], [9.61, 1.84, 1.37], [7.66, 4.56, 7.78], [8.25, 9.08, 5.47]]}}, "density": {"method": "The volume that VASP's r²SCAN+rVV10 gave after the learned potential's quench.", "known_error": "It was 4% from the measured density (root mean square) in 45 oxide glasses and dense films.", "g_per_cm3": 3.82}, "thermal_conductivity": {"method": "Calculated by the harmonic theory of Allen and Feldman, in r²SCAN+rVV10 without spin, by our plane-wave PAW DFT code. That relaxed the cell's atoms again at its volume, to 0.003 eV/Å, and found its force constants by perturbation theory, at 500 eV and Γ. They were interpolated to 4×4×4 wavevectors, with the long-ranged forces of the Born charges. A mode's diffusivity sums its couplings to the others by the heat flux, and we gave that sum's delta function a Gaussian's standard deviation of 1.5 meV, which is four spacings of the lower half of the modes. The modes have Bose–Einstein statistics, and the structure is frozen at every temperature. Anharmonicity, the long free paths of sound waves, any electrons' heat and a film's interfaces are left out.", "known_error": "It usually reads low, and it failed its check on films. For about 55 bulk oxide glasses at room temperature, it gave a median 0.8 of the measured value, and 0.65 to 1.1 for eight in ten. About a quarter of those were measured as diffusivities, which we multiplied by our own heat capacities. For 19 oxide and nitride films the median was 0.8 too, but that range was 0.5 to 1.6, and it predicted the changes between one laboratory's films no better than assuming none. In–Zn and In–Ga–Zn oxides read 0.45 to 0.75, and no oxide of Hf or Zr could be checked. Other temperatures are nearly unchecked, and the cold values can be much lower still, as Si₃N₄'s was at 100 K.", "at_300_k_w_per_m_k": 1.38, "along_x_y_and_z_at_300_k_w_per_m_k": [1.38, 1.33, 1.44], "by_temperature_w_per_m_k": {"100 K": 0.51, "150 K": 0.82, "200 K": 1.06, "250 K": 1.25, "300 K": 1.38, "400 K": 1.56, "500 K": 1.66, "600 K": 1.73}}, "dielectric_response": {"method": "Perturbation theory in r²SCAN+rVV10 by our DFT code, on a shifted 2×2×2 mesh, with the ions' part from the harmonic modes at Γ. One soft mode can dominate that part in a cell.", "known_error": "These weren't themselves checked against measurements. In 356 oxide cells both constants were a median 2% above those of a method in VASP, whose static constant erred by about 25% against measured oxides. That one was 1.6 to 1.8 times too high for five of nine films with much La or Zr, and only 0.4 to 0.6 of the four highest measured constants, those of Nb₂O₅, SrTa₂O₆, LaLuO₃ and a bismuth borate.", "electronic_dielectric_constant": 2.96, "static_dielectric_constant": 10.2, "mean_born_charges_e": {"Al": 2.8, "Hf": 4.39, "O": -1.9}}, "run_times": ["r²SCAN+rVV10 relaxation, perturbation theory with a field and Allen–Feldman sums in our DFT code (99 atoms): 361 s on 16 vCPUs (AMD EPYC)."]}